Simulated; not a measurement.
{"formula": "Cs2AgPdBr5", "space_group": "P4/mmm", "property": "refractive index and optical absorption", "method": {"name": "r²SCAN+rVV10 by independent particles, moved to HSE06's gap, without excitons, local fields, phonons or spin–orbit coupling", "program": "dft", "known_error": "In our tests on 54 crystals with direct gaps over 1.2 eV, it missed the refractive index measured below the gap by 3% on average, while Abbe numbers were about a quarter too high, and absorption near the edge was often only half the measured."}, "notes": ["The onsets share the error of HSE06's gap. In our tests on nine compounds of Pd, Pt or Ir without moments, none an oxide, fluoride or chloride, HSE06 missed the measured gap by 0.3 eV on average, either way.", "The remaining notes are on the crystal's structure and ground state.", "r²SCAN+rVV10 puts Cu's and Ag's filled d levels too high, so such a compound's gap is typically 1 to 2 eV too narrow, and can close."], "caution": "Some of these results are doubtful; see the notes after them.", "values": {"refractive_index_at_long_wavelengths": 2.13, "electronic_permittivity": 4.56, "refractive_index_at_589_nm": 2.49, "refractive_index_at_589_nm_by_polarisation": {"across c": 2.7, "along c": 2.0}, "birefringence_at_long_wavelengths": 0.362, "birefringence_at_589_nm": 0.704, "abbe_number": null, "onset_of_direct_absorption_at_1_per_μm_eV": 2.24, "onset_above_band_gap_eV": 1.19, "onset_of_direct_absorption_at_10_per_μm_eV": 2.48, "direct_absorption_at_589_nm_per_μm": 0.15, "efficiency_of_an_ideal_solar_cell_0.5_μm_thick_by_direct_absorption_percent": 7.0}, "structure": {"cell": {"a": 7.624, "c": 5.177}, "sites": [["Cs", "2e", 0, 0.5, 0.5], ["Ag", "1a", 0, 0, 0], ["Pd", "1c", 0.5, 0.5, 0], ["Br", "1b", 0, 0, 0.5], ["Br", "4j", 0.2717, 0.2717, 0]], "relaxed_in": "r²SCAN+rVV10", "starting_structure": "a calculated one from the Open Quantum Materials Database"}, "ground_state": {"method": "r²SCAN+rVV10", "program": "dft", "energy_above_hull_meV_per_atom": 8, "magnetic_order": "none"}, "notes_on_the_results": {"notes": ["Every transition is moved up by 1.06 eV, which makes the least direct gap 1.92 eV, as in HSE06. The band gap in HSE06 is 1.05 eV, and without phonons nothing is absorbed between the two.", "The transition across r²SCAN+rVV10's least direct gap, at M, is forbidden or nearly so: its Kane energy 2|p|²/m is under 0.01 eV. The first transition at that point whose mean Kane energy is 1 eV or more lies 1.11 eV higher.", "Direct absorption that is under 1 per μm, but can still matter in a thick piece, begins at the least direct gap of 1.92 eV.", "Some polarisation reaches 1 per μm at 2.24 eV, and at 2.50 eV all of them do, a spread of 0.27 eV. By axis, it is first reached at 2.24 eV across c and 2.50 eV along c.", "Up to 9 eV, the mean ε₂, smoothed by 0.1 eV, has peaks of 6.4 at 3.3 eV and 2.9 at 6.3 eV.", "Light of 589 nm lies above the direct gap, so the index there is the real part of a complex one, which we haven't tested and which can change fast with the wavelength. The mean index rises by 0.3093 from 656 to 486 nm, for an Abbe number of 4.8, which doesn't count, since the crystal absorbs at or near those wavelengths.", "Sunlight (AM1.5G) offers 45.9 mA/cm² above the band gap of 1.05 eV, of which a film 500 nm thick on a mirror, with no reflection at its front, absorbs 10.7 by direct transitions. With only the radiative loss of a perfect absorber with that gap, a film's efficiency would be 7.0%. With so indirect a gap a real film also absorbs with a phonon's help, as silicon does, and could be far more efficient. That is as uncertain as the absorption near the edge.", "The shift exceeds the gap that it corrects, so the strength of the absorption near the edge is uncertain."]}, "run_times": {"this_property": ["HSE06 single point with band energies (9 atoms, 54 k-points, bands at 4 k-points): 11 s on 16 vCPUs (AMD EPYC).", "r²SCAN+rVV10 single point with independent-particle optics (9 atoms, 175 k-points, 103 bands, k·p interpolation between the k-points): 74 s on 4 vCPUs (Intel Xeon).", "r²SCAN+rVV10 single point with independent-particle optics (9 atoms, 175 k-points, 1 k-point for the optics, 21 empty bands): 12 s on 4 vCPUs (AMD EPYC).", "Together these used 8.7 vCPU-minutes."]}}